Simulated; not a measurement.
{"series": "Decomposition of M(acac)(cod) in the gas", "what_changes": "the metal M", "about": "These values are gathered from the members' own records, and the series may have further members that aren't given here. A pair of members is compared in the methods that have both. The methods disagree on it if two put it in opposite orders, each by more than any stated margin, and it's otherwise too close to tell if one is within that margin. Signs are counted likewise. A percentage is null where the mean size is within the margin. Agreement between methods doesn't show that they're right.", "quantities": [{"quantity": "log10 of the forward rate per second of the first step of decomposition, or of a ceiling on it, at 300 °C", "methods_and_checks": ["Single points in Gaussian bases in the DFT code, on PBE0-D3(BJ) structures, for the single steps that a search with the learned potential OrbMol-v2 found likeliest. Saddles have transition-state theory's rates, and bonds that break without one a ceiling, from rejoining at every collision. The rates are for 10 Pa of the vapour in 100 Pa of N2, and are forward ones alone, so less is lost where the products rejoin. Surfaces, chains and routes of several steps aren't counted, and can be far faster. Against 5 measured rates of silanes' and aluminium alkyls' eliminations at high pressure, the rates were off by a mean factor of 18.1 in ωB97M-V, 19.8 in PBE0-D3(BJ) and 86.0 in r²SCAN-D4. As free-energy barriers, in ωB97M-V, 8 differences between them of over 0.2 eV (0.68 on average) were 29% off, and 100% had the right sign. So ωB97M-V missed our pass mark (tenfold, with differences under 50% off and 85% right in sign). No transition metal's rate was checked, nor the slowing at low pressure."], "members": [{"member": "Rh(acac)(cod)", "note": "In ωB97M-V at 300 °C the fastest is Rh(acac)(cod) → Rh(CH3)(cod) + CH3C(O)CHCO, which has only a ceiling. It's for single molecules, with no oligomer counted. Its own record has doubts.", "ωB97M-V": -6.2, "PBE0-D3(BJ)": -6.2, "r²SCAN-D4": -6.1, "ωB97M(2)": -7.0, "CCSD(T)": -6.6}, {"member": "Ir(acac)(cod)", "note": "In ωB97M-V at 300 °C the fastest is Ir(acac)(cod) → Ir(CH3)(cod) + CH3C(O)CHCO, which has only a ceiling. It's for single molecules, with no oligomer counted. Its own record has doubts.", "ωB97M-V": -7.2, "PBE0-D3(BJ)": -7.1, "r²SCAN-D4": -6.9, "ωB97M(2)": -7.9, "CCSD(T)": -7.2}], "agreement": {"margin": 0.5, "all methods": {"on_each_member's_sign": {"agree": 2, "disagree": 0}, "on_each_pair's_order": {"agree": 1, "disagree": 0}}, "PBE0-D3(BJ) against ωB97M-V": {"on_each_member's_sign": {"agree": 2, "disagree": 0}, "on_each_pair's_order": {"agree": 1, "disagree": 0}, "mean_difference": 0.05, "mean_absolute_difference_as_percent_of_the_mean_size": 0.7, "mean_absolute_difference_in_changes_between_members_as_percent_of_their_mean_size": 10.0}, "r²SCAN-D4 against ωB97M-V": {"on_each_member's_sign": {"agree": 2, "disagree": 0}, "on_each_pair's_order": {"agree": 1, "disagree": 0}, "mean_difference": 0.2, "mean_absolute_difference_as_percent_of_the_mean_size": 3.0, "mean_absolute_difference_in_changes_between_members_as_percent_of_their_mean_size": 20.0}, "ωB97M(2) against ωB97M-V": {"on_each_member's_sign": {"agree": 2, "disagree": 0}, "on_each_pair's_order": {"agree": 1, "disagree": 0}, "mean_difference": -0.75, "mean_absolute_difference_as_percent_of_the_mean_size": 11.2, "mean_absolute_difference_in_changes_between_members_as_percent_of_their_mean_size": 10.0}, "CCSD(T) against ωB97M-V": {"on_each_member's_sign": {"agree": 2, "disagree": 0}, "on_each_pair's_order": {"agree": 1, "disagree": 0}, "mean_difference": -0.2, "mean_absolute_difference_as_percent_of_the_mean_size": 3.0, "mean_absolute_difference_in_changes_between_members_as_percent_of_their_mean_size": 40.0}}}]}